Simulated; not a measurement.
{"formula": "LaYAuZn", "space_group": "F-43m", "property": "orbital make-up of the electronic states", "method": {"name": "r²SCAN, with Löwdin's projections of the states", "program": "our DFT code", "known_error": "In our tests on 61 crystals, our DFT code and VASP agreed within 0.05 eV on a centre and 1 point on a share nine times in ten, but another choice of orbitals often changes a share by 10 to 60% of itself, and typically moves a centre by 0.1 eV, or by 0.3 for an early metal's d and 0.7 for a metal's p."}, "notes": ["Our DFT code projects the states on free atoms' orbitals, made orthogonal by Löwdin's method, and our own script averages over energy, so counts and shares are approximate.", "A shell's centre is the mean energy of the middle 80% of its filled states, over all its element's atoms, and its marks are the means around their 10% and 90% points. Its count includes its share of the bonds, so a formally empty shell has one too.", "In our tests against measurement (in arXiv:1505.05245 and arXiv:2007.11150), r²SCAN put the d states of Zn and Cd 1.6 to 3.2 eV too high.", "Energies are from the Fermi level, and states are counted down to −12 eV, or −17 for La 5d, Y 4d and Zn 3d. A shell may have gaps between its marks, so its centre is a mean and needn't be a level. Weight in a distant band can pull a mark far out, and the centre too.", "Densities of states are of both spins, and are converged to about 5%, except beside narrow peaks and in dips. Those at the Fermi level are averaged over about 0.1 eV, so beside a steep edge they take in its tail.", "The rest of the states lies in shells that aren't named, such as most elements' outer s, or in no orbital, as between the atoms. Most metals' empty p shells aren't projected on, so their neighbours' counts and shares take in part of that weight.", "The d shells of La and Y are wide enough to take in part of the neighbours' states, so their weight in the filled states and at the Fermi level can be too high.", "The f shell of La is empty in the free atom, so its count is mixed in from other states, and its weight in the filled states and at the Fermi level depends much on the projection.", "These states are calculated without spin–orbit coupling, which would split Au 5d."], "values": {"filled_shells": {"La 5d": {"electrons_per_atom": 2.7, "centre_eV": -2.18, "lower_mark_eV": -5.2, "upper_mark_eV": -0.3}, "La 4f": {"electrons_per_atom": 0.2, "centre_eV": -1.61, "lower_mark_eV": -5.0, "upper_mark_eV": -0.2}, "Y 4d": {"electrons_per_atom": 2.0, "centre_eV": -2.09, "lower_mark_eV": -5.1, "upper_mark_eV": -0.3}, "Au 5d": {"electrons_per_atom": 9.5, "centre_eV": -4.92, "lower_mark_eV": -5.2, "upper_mark_eV": -4.4}, "Zn 3d": {"electrons_per_atom": 9.9, "centre_eV": -7.34, "lower_mark_eV": -7.4, "upper_mark_eV": -7.3}}, "states_at_the_fermi_level_per_eV_per_atom": 0.6, "mean_states_per_eV_per_atom_in_ranges_from_the_fermi_level": {"−1.5 to 0 eV": 0.66, "−0.3 to 0 eV": 0.63, "0 to 0.3 eV": 0.74, "0 to 1.5 eV": 1.06}, "shares_at_the_fermi_level_percent": {"La 5d": 36, "Y 4d": 25, "La 4f": 5, "Au 5d": 4, "the rest": 29}, "states_at_the_fermi_level_per_eV_per_atom_of_its_element": {"La 5d": 0.88, "La 4f": 0.12, "Y 4d": 0.61, "Au 5d": 0.095, "Zn 3d": 0.008}}, "structure": {"cell": {"a": 7.362}, "sites": [["La", "4a", 0, 0, 0], ["Y", "4b", 0.5, 0.5, 0.5], ["Au", "4c", 0.25, 0.25, 0.25], ["Zn", "4d", 0.75, 0.75, 0.75]], "relaxed_in": "r²SCAN", "starting_structure": "a calculated one from the Alexandria database"}, "ground_state": {"method": "r²SCAN", "program": "our DFT code", "energy_above_hull_meV_per_atom": 69, "magnetic_order": "none"}, "notes_on_the_results": {"notes": ["Within 1.5 eV of the Fermi level the density of states, per eV and atom and averaged over about 0.1 eV, is highest (2.05) at +0.40 eV. It stays above half of that from +0.28 to +0.58 eV. Within 1.5 eV of the Fermi level it is lowest (0.22) at +0.75 eV."]}, "run_times": {"this_property": ["Our DFT code, r²SCAN single point with density of states (4 atoms, 8×8×8 k-mesh, 16×16×16 k-mesh for the density of states): 27 s on 4 vCPUs (Intel Xeon)."]}}